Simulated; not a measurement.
{"formula": "CdAl2I8", "space_group": "C2/m", "property": "refractive index and optical absorption", "method": {"name": "r²SCAN+rVV10 by independent particles, moved to HSE06's gap, without excitons, local fields, phonons or spin–orbit coupling", "program": "dft", "known_error": "In our tests on 54 crystals with direct gaps over 1.2 eV, it missed the refractive index measured below the gap by 3% on average, while Abbe numbers were about a quarter too high, and absorption near the edge was often only half the measured."}, "notes": ["Local fields would lower the index and the absorption most for light polarised perpendicular to its chains. If p, d or f levels of I form a band edge, spin–orbit coupling mixes them, which can brighten a weak or forbidden transition, though not one that parity forbids, and can shrink the spread between polarisations.", "The onsets share the error of HSE06's gap. In our tests on 31 oxides and halides of Zn, Cd, Ga, In, Ge, Sn or Sb, HSE06's gap was nearly always narrower than the measured one, by 0.55 eV on average.", "Coordinates of k are in the reciprocal axes of the conventional cell.", "The remaining notes are on the crystal's structure and ground state.", "The crystal lies 8 meV per atom above another structure of this formula, one built by analogy with a form of CdAl₂Cl₈, in space group Pc.", "The gap of a halide in r²SCAN+rVV10 is typically 25 to 35% too narrow, by our tests.", "With spin–orbit coupling a gap in r²SCAN+rVV10 is usually too narrow, so it needn't be nearer the real one than the gap without."], "caution": "Some of these results are doubtful; see the notes after them.", "values": {"refractive_index_at_long_wavelengths": 2.05, "electronic_permittivity": 4.19, "refractive_index_at_589_nm": 2.13, "refractive_index_at_589_nm_by_polarisation": {"along b": 2.08, "at 19° from a": 2.14, "at 17° from c": 2.16}, "birefringence_at_long_wavelengths": 0.071, "birefringence_at_589_nm": 0.084, "abbe_number": 17, "onset_of_direct_absorption_at_1_per_μm_eV": 3.48, "onset_above_band_gap_eV": 0.21, "onset_of_direct_absorption_at_10_per_μm_eV": 3.79, "direct_absorption_at_589_nm_per_μm": 0, "efficiency_of_an_ideal_solar_cell_0.5_μm_thick_by_direct_absorption_percent": 1.4}, "structure": {"cell": {"a": 14.67, "b": 8.687, "c": 6.908, "beta": 92.29}, "sites": [["Cd", "2a", 0, 0, 0], ["Al", "4i", 0.1755, 0, 0.6221], ["I", "4i", 0.1763, 0, 0.2522], ["I", "4i", 0.3388, 0, 0.7421], ["I", "8j", 0.0866, 0.2327, 0.7514]], "relaxed_in": "r²SCAN+rVV10", "starting_structure": "a calculated one from the Open Quantum Materials Database"}, "ground_state": {"method": "r²SCAN+rVV10", "program": "dft", "energy_above_hull_meV_per_atom": 8, "magnetic_order": "none"}, "notes_on_the_results": {"notes": ["Every transition is moved up by 0.58 eV, which makes the least direct gap 3.33 eV, as in HSE06. The band gap in HSE06 is 3.28 eV, and without phonons nothing is absorbed between the two.", "The transition across r²SCAN+rVV10's least direct gap, at a point near k = (0.11, 0, 0.34), is weak: its Kane energy 2|p|²/m is 0.05 eV, as a mean over polarisations. The first transition at that point whose mean Kane energy is 1 eV or more lies 1.46 eV higher.", "Some polarisation reaches 1 per μm at 3.46 eV, and at 3.63 eV all of them do, a spread of 0.17 eV. The first polarisation lies along b and the last at 16° from a, 90° apart.", "Up to 10 eV, the mean ε₂, smoothed by 0.1 eV, has a peak of 7.3 at 7.6 eV.", "Spin–orbit coupling, which is left out, narrows the least direct gap by 0.22 eV, and may move the onsets by as much.", "The remaining notes are on the crystal's structure and ground state.", "The crystal's relaxation moved far from the starting structure."]}, "run_times": {"this_property": ["HSE06 single point with band energies (11 atoms, 36 k-points, bands at 6 k-points): 41 s on 32 vCPUs (Intel Xeon).", "r²SCAN+rVV10 single point with independent-particle optics (11 atoms, 48 k-points, 12-point k-mesh for the optics, 155 bands, k·p interpolation between the k-points): 3.0 min on 4 vCPUs (Intel Xeon).", "r²SCAN+rVV10 single point with independent-particle optics (11 atoms, 48 k-points, 1 k-point for the optics, 29 empty bands): 1.7 min on 4 vCPUs (Intel Xeon).", "Together these used 41 vCPU-minutes."]}}